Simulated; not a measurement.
{"formula": "Tb2Al3Ge4", "space_group": "Cmce", "property": "plasma frequency and Fermi velocity", "method": {"name": "r²SCAN", "program": "Our DFT code and BoltzTraP2 26.3.1", "known_error": "In our tests on 28 metals, its plasma frequencies missed the measured ones by 13% in the median and were mostly too high, most of all in the magnets Fe and FeSn, at 1.7 and 2.6 times the measured."}, "notes": ["BoltzTraP2 interpolated the bands from 770 irreducible k-points. The sums over the Fermi surface are at 300 K, without spin–orbit coupling. The plasma frequency is Drude's, unscreened. All electrons are taken to have one mean free path λ, which isn't calculated. Correlations that make electrons heavier are left out.", "The remaining notes are on the crystal's structure and ground state.", "Tb is calculated as trivalent, with its 4f electrons held in the core, so their moment and levels are left out. Its PAW file is pslibrary's, regenerated with an added f projector that was set by agreement with VASP."], "structure": {"cell": {"a": 6.022, "b": 14.667, "c": 7.838}, "sites": [["Tb", "8f", 0, 0.1144, 0.419], ["Al", "4a", 0, 0, 0], ["Al", "8e", 0.25, 0.2845, 0.25], ["Ge", "8e", 0.25, 0.4552, 0.25], ["Ge", "8f", 0, 0.1866, 0.0545]], "relaxed_in": "r²SCAN", "starting_structure": "a calculated one from the Materials Project"}, "values": {"plasma_frequency_eV": 3.58, "rms_fermi_velocity_1e5_m_per_s": 6.44, "resistivity_times_mean_free_path_1e-16_ohm_m2": 28.1, "lowest_plasma_frequency_eV": 1.84, "highest_plasma_frequency_eV": 5.07, "resistivity_times_mean_free_path_along_best_axis_1e-16_ohm_m2": 17.4, "resistivity_times_mean_free_path_along_worst_axis_1e-16_ohm_m2": 71.7}, "ground_state": {"method": "r²SCAN", "program": "our DFT code", "energy_above_hull_meV_per_atom": 55, "magnetic_order_without_4f_moments": "none"}, "notes_on_the_results": {"notes": ["The plasma frequency is 5.07 eV along a, 3.07 along c and 1.84 along b, with a root mean square of 3.58. On their own k-mesh, these sums have 0.23 states per eV and atom at the Fermi level.", "The resistivity times λ is 17.4 × 10⁻¹⁶ Ω m² along a, 28.3 along c and 71.7 along b, with a harmonic mean of 28.1."]}, "run_times": {"this_property": ["Our DFT code, r²SCAN single point with band energies, 7 runs (18 atoms, 160 k-points): from 11 s (bands at 51 k-points) to 60 s (bands at 770 k-points) on 16 vCPUs (AMD EPYC), summing to 3.7 min.", "BoltzTraP2, band interpolation and Boltzmann transport, 4 runs (18 atoms, 8 bands): from 4 s (51 irreducible k-points) to 7 s (770 irreducible k-points) on 4 vCPUs (Intel Xeon), summing to 20 s.", "Together these used 60 vCPU-minutes."]}}